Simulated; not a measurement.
{"material": "amorphous SiO₂/largely crystalline HfO₂ with an oxide layer of 50% Cs and 50% Te", "family": "dipole layers between amorphous silica and largely crystalline hafnia", "design": {"dopant": "Te", "codopant": "Cs", "share": 50}, "added_cations_1e14_per_cm2": {"Cs": 3.63, "Te": 3.63}, "method": "Learned potentials made this structure. NEP89 quenched the two films, and PET-MAD relaxed them, and then, with every mass set to 25 u, melted the middle of the stack at 5000 K, held it at 3200 K for 4.5 ps, cooled it to 1400 K in 9 ps and then to 100 K, and relaxed it. r²SCAN at 500 eV (PAW, Γ point, dipole correction) then relaxed it for up to 12 steps, towards 0.12 eV/Å. Atoms tagged 0 stayed where the potentials put them, and those tagged 2 moved as one body. The undoped stacks' and crystalline oxides' values were calculated beforehand in the DFT code, with the same PAW files. A threshold shift is the vacuum step of a blank, which is the same stack with a layer of HfO₂, less this stack's.", "check_against_measurements": "This method missed its check: for six elements, differences between mean shifts were 0.32 V off, where 0.25 was allowed and predicting no change gives 0.44. That supports a large change's direction, and not its size. The other quantities are unchecked. No measured shift was compared for Cs. No measured shift was compared for Te.", "limits": "There is no silicon channel, gate metal or fixed charge, and the layer was put at the interface by hand. The potentials have no explicit long-range electrostatics. PET-MAD's energies favour large dipoles more than r²SCAN's do, so it probably exaggerates differences between layers. The slab's free faces can set its gap. The melt's height is fixed by an assumed volume for each oxide, which the added thickness mostly repeats.", "note": "This is one small glass. Its step scatters from glass to glass by 0.6 to 1.2 V, depending on the layer, so only the mean of many is a prediction. A state's shares are as the DFT code divides it among the atoms, and another division would give other shares.", "zero_of_the_shifts": "The blank only adds HfO₂ to HfO₂, which should shift nothing, yet its vacuum step lies 0.26 ± 0.05 V from that of the stack with no layer, for an unknown cause. So the zero of these shifts is unsure by about that much, and those from the blank were mostly more negative than the measured ones.", "threshold_shift_of_all_cells_V": {"mean": -1.445, "standard_error": 0.093, "cells": 127, "mean_from_the_stack_with_no_layer": -1.183}, "r2SCAN": {"vacuum_step_hafnia_less_silica_eV": -1.375, "slab_gap_eV": 2.479, "highest_filled_state_shares": {"Si": 0.05, "O": 0.91, "Hf": 0.0, "Cs": 0.04, "Te": 0.0}, "lowest_empty_state_shares": {"Si": 0.01, "O": 0.45, "Hf": 0.04, "Cs": 0.03, "Te": 0.47}, "threshold_shift_V": -0.491, "largest_force_left_eV_per_angstrom": 0.075, "dopants": {"Cs": {"effective_coordination_number": 6.35, "oxygen_bond_angstrom": 3.149, "share_of_its_oxygens_on_Si": 0.54, "share_of_its_oxygens_on_Hf": 0.38}, "Te": {"effective_coordination_number": 3.01, "oxygen_bond_angstrom": 1.889, "share_of_its_oxygens_on_Si": 0.25, "share_of_its_oxygens_on_Hf": 0.58}}, "Si_O_Si_bridges": 46, "oxygens_on_one_Si": 5, "O_O_bonds": 0}, "structure_from_the_learned_potentials": {"cell_angstrom": [10.5, 10.5, 30.0], "elements": "Si O O O O Si O Si O O O O O O O O Si O O O O Si Si O Si Si Si Si O O O O O O O O O Si O O O Si Si O O O Si O Si Si Si Si O O Si O O O O O O O Si Si O O Si Si O Si O O O O O O O Hf O O O O O O Hf Hf Hf Hf Hf Hf Hf O O Hf Hf Hf Hf Hf Hf Hf Hf Hf Hf O O O O O Hf O O O Hf O O Hf O O O O O O O O O O O O O Hf O O Hf O O O O O Hf O O O O O Cs O O Te O O Cs Te O Te O O O O Cs O Te Cs", "tags": "000001100110010111111111100010001000000110111110011101001001010011111110221112121112121112222121111112212212211121221112221222122211222211122112111111111111111111", "positions_angstrom": [[9.438, 1.567, 7.193], [3.667, 6.087, 7.352], [10.252, 8.343, 5.573], [7.912, 2.169, 7.346], [0.241, 3.894, 8.474], [1.297, 7.16, 11.073], [5.638, 1.73, 13.682], [0.986, 3.529, 7.101], [6.335, 0.138, 7.107], [7.462, 6.2, 12.036], [4.573, 9.955, 10.177], [3.45, 8.221, 8.876], [4.907, 9.695, 5.216], [1.103, 1.802, 10.979], [9.073, 8.654, 8.072], [1.066, 3.834, 12.724], [0.658, 5.273, 13.524], [7.113, 0.128, 10.394], [1.216, 5.768, 10.146], [4.089, 10.106, 12.651], [2.71, 8.071, 11.332], [7.101, 7.701, 11.493], [7.212, 2.231, 13.355], [0.969, 6.62, 12.575], [10.312, 5.068, 9.537], [6.342, 1.71, 7.463], [2.511, 9.424, 8.286], [1.383, 8.343, 5.776], [7.9, 8.948, 12.278], [2.467, 2.821, 7.223], [5.47, 8.047, 7.156], [5.261, 2.635, 6.647], [7.392, 3.605, 12.466], [9.355, 0.16, 6.412], [1.267, 4.969, 6.427], [10.402, 2.577, 6.337], [9.43, 6.233, 8.813], [3.481, 10.419, 5.627], [10.253, 1.352, 8.587], [1.645, 10.256, 9.41], [5.289, 6.453, 9.304], [2.72, 5.62, 6.106], [4.392, 1.234, 12.689], [9.287, 4.546, 10.719], [5.707, 1.749, 8.947], [5.497, 8.012, 11.677], [1.355, 2.232, 12.584], [7.583, 8.795, 5.827], [6.082, 9.27, 6.292], [5.628, 0.692, 10.156], [4.162, 8.936, 11.433], [9.254, 7.73, 9.359], [2.229, 6.995, 5.342], [9.701, 0.002, 10.801], [9.071, 9.065, 6.483], [2.196, 9.582, 5.057], [0.526, 1.327, 13.592], [1.453, 8.596, 7.382], [3.56, 4.339, 5.439], [7.811, 7.85, 10.058], [3.37, 10.364, 7.268], [0.05, 7.997, 10.386], [4.518, 7.212, 8.165], [3.714, 2.834, 6.126], [8.02, 1.037, 12.627], [9.481, 5.054, 13.276], [8.249, 10.377, 11.531], [8.419, 4.853, 12.092], [3.007, 2.034, 12.898], [0.418, 0.725, 9.948], [5.061, 1.697, 11.289], [3.457, 1.497, 5.196], [0.275, 9.83, 22.916], [3.779, 2.056, 23.124], [0.159, 5.934, 15.117], [8.988, 9.136, 21.182], [6.911, 8.727, 19.117], [7.278, 0.583, 24.505], [5.196, 0.593, 20.424], [7.274, 9.829, 22.918], [7.482, 3.69, 19.299], [7.935, 2.446, 14.797], [3.705, 8.495, 19.185], [5.526, 6.99, 24.936], [9.049, 2.373, 19.258], [3.777, 0.582, 24.504], [0.382, 9.72, 20.704], [7.116, 9.889, 20.662], [3.782, 4.604, 20.748], [2.026, 8.421, 23.401], [9.027, 3.174, 23.42], [9.024, 4.548, 24.89], [2.027, 1.733, 24.94], [4.5, 5.195, 17.142], [5.526, 8.42, 23.4], [0.162, 4.836, 20.861], [1.996, 7.197, 19.058], [5.439, 7.41, 19.318], [7.409, 4.842, 20.901], [5.72, 2.361, 19.315], [3.75, 9.779, 20.827], [7.275, 5.84, 24.515], [3.776, 5.84, 24.515], [5.485, 8.627, 21.288], [9.025, 6.989, 24.936], [5.525, 9.794, 24.868], [3.945, 7.59, 14.187], [2.024, 4.548, 24.889], [5.527, 3.172, 23.421], [2.04, 8.553, 21.32], [2.074, 1.303, 17.828], [10.425, 1.003, 19.844], [0.276, 5.839, 24.514], [3.15, 3.562, 16.697], [3.774, 4.58, 22.935], [0.277, 0.583, 24.504], [5.729, 6.753, 17.483], [5.556, 3.434, 21.203], [9.077, 3.356, 21.306], [0.275, 4.581, 22.934], [5.526, 4.548, 24.889], [7.276, 4.582, 22.934], [1.836, 5.934, 20.614], [0.276, 2.058, 23.125], [9.029, 9.793, 24.869], [2.025, 6.989, 24.934], [3.665, 2.984, 19.533], [3.776, 7.304, 23.119], [0.275, 7.303, 23.117], [9.026, 8.419, 23.401], [0.316, 3.564, 19.268], [0.745, 8.695, 19.072], [2.028, 3.172, 23.421], [9.027, 1.732, 24.942], [7.276, 7.303, 23.118], [7.278, 2.058, 23.126], [9.329, 0.023, 15.555], [2.26, 5.211, 14.354], [1.781, 2.136, 19.688], [5.529, 1.732, 24.943], [2.027, 9.795, 24.869], [2.197, 0.556, 20.796], [9.038, 5.939, 20.682], [3.771, 9.828, 22.916], [7.971, 5.152, 16.393], [7.506, 1.113, 19.648], [4.998, 5.126, 15.14], [3.997, 5.838, 13.705], [1.986, 3.462, 21.324], [0.38, 6.159, 18.064], [6.54, 9.414, 15.927], [3.458, 1.711, 16.619], [5.563, 3.792, 17.856], [9.7, 1.789, 15.492], [9.043, 2.266, 17.292], [3.799, 5.802, 19.084], [2.61, 6.41, 16.918], [4.936, 1.234, 17.67], [3.918, 4.169, 9.944], [5.748, 5.95, 20.676], [1.153, 5.206, 16.613], [1.306, 8.989, 14.73]]}, "structure_after_r2SCAN": {"cell_angstrom": [10.5, 10.5, 30.0], "elements": "Si O O O O Si O Si O O O O O O O O Si O O O O Si Si O Si Si Si Si O O O O O O O O O Si O O O Si Si O O O Si O Si Si Si Si O O Si O O O O O O O Si Si O O Si Si O Si O O O O O O O Hf O O O O O O Hf Hf Hf Hf Hf Hf Hf O O Hf Hf Hf Hf Hf Hf Hf Hf Hf Hf O O O O O Hf O O O Hf O O Hf O O O O O O O O O O O O O Hf O O Hf O O O O O Hf O O O O O Cs O O Te O O Cs Te O Te O O O O Cs O Te Cs", "tags": "000001100110010111111111100010001000000110111110011101001001010011111110221112121112121112222121111112212212211121221112221222122211222211122112111111111111111111", "positions_angstrom": [[9.438, 1.567, 7.193], [3.667, 6.087, 7.352], [10.252, 8.343, 5.573], [7.912, 2.169, 7.346], [0.241, 3.894, 8.474], [1.323, 7.165, 11.044], [5.656, 1.752, 13.685], [0.986, 3.529, 7.101], [6.335, 0.138, 7.107], [7.498, 6.231, 12.058], [4.603, 9.95, 10.175], [3.45, 8.221, 8.876], [4.907, 9.695, 5.216], [1.14, 1.821, 10.931], [9.073, 8.654, 8.072], [1.065, 3.812, 12.686], [0.714, 5.257, 13.476], [7.161, 0.106, 10.34], [1.236, 5.777, 10.11], [4.105, 10.122, 12.643], [2.733, 8.08, 11.32], [7.126, 7.72, 11.498], [7.226, 2.25, 13.338], [1.004, 6.607, 12.537], [10.321, 5.074, 9.533], [6.342, 1.71, 7.463], [2.511, 9.424, 8.286], [1.383, 8.343, 5.776], [7.924, 8.973, 12.271], [2.467, 2.821, 7.223], [5.47, 8.047, 7.156], [5.261, 2.635, 6.647], [7.401, 3.643, 12.479], [9.355, 0.16, 6.412], [1.267, 4.969, 6.427], [10.402, 2.577, 6.337], [9.43, 6.233, 8.813], [3.481, 10.419, 5.627], [10.253, 1.352, 8.587], [1.654, 10.256, 9.406], [5.29, 6.468, 9.305], [2.72, 5.62, 6.106], [4.433, 1.244, 12.674], [9.305, 4.562, 10.725], [5.716, 1.74, 8.944], [5.525, 8.025, 11.688], [1.407, 2.228, 12.528], [7.583, 8.795, 5.827], [6.082, 9.27, 6.292], [5.671, 0.673, 10.145], [4.186, 8.943, 11.437], [9.265, 7.728, 9.355], [2.229, 6.995, 5.342], [9.737, 0.01, 10.807], [9.071, 9.065, 6.483], [2.196, 9.582, 5.057], [0.618, 1.277, 13.527], [1.453, 8.596, 7.382], [3.56, 4.339, 5.439], [7.83, 7.852, 10.061], [3.37, 10.364, 7.268], [0.064, 7.999, 10.375], [4.518, 7.212, 8.165], [3.714, 2.834, 6.126], [8.022, 1.08, 12.561], [9.52, 5.072, 13.274], [8.274, 10.391, 11.508], [8.445, 4.874, 12.101], [3.059, 2.071, 12.829], [0.435, 0.73, 9.937], [5.148, 1.68, 11.293], [3.457, 1.497, 5.196], [0.432, 9.602, 22.765], [3.936, 1.828, 22.974], [0.302, 5.864, 15.088], [9.147, 8.91, 21.03], [7.078, 8.507, 18.974], [7.435, 0.356, 24.354], [5.358, 0.366, 20.268], [7.431, 9.602, 22.767], [7.62, 3.462, 19.164], [7.976, 2.41, 14.766], [3.88, 8.281, 19.037], [5.683, 6.763, 24.785], [9.199, 2.151, 19.133], [3.934, 0.355, 24.353], [0.536, 9.501, 20.537], [7.277, 9.669, 20.51], [3.934, 4.369, 20.602], [2.183, 8.194, 23.25], [9.184, 2.947, 23.27], [9.182, 4.321, 24.739], [2.185, 1.506, 24.789], [4.675, 4.993, 17.01], [5.684, 8.193, 23.25], [0.33, 4.607, 20.709], [2.173, 7.007, 18.967], [5.604, 7.189, 19.201], [7.574, 4.614, 20.759], [5.876, 2.141, 19.151], [3.915, 9.563, 20.678], [7.433, 5.613, 24.364], [3.933, 5.613, 24.364], [5.646, 8.402, 21.138], [9.183, 6.762, 24.785], [5.682, 9.567, 24.717], [3.976, 7.574, 14.128], [2.181, 4.321, 24.738], [5.684, 2.945, 23.27], [2.201, 8.315, 21.149], [2.213, 1.159, 17.625], [10.58, 0.787, 19.705], [0.433, 5.612, 24.363], [3.348, 3.363, 16.465], [3.931, 4.353, 22.785], [0.434, 0.356, 24.353], [5.93, 6.511, 17.388], [5.706, 3.197, 21.051], [9.237, 3.131, 21.158], [0.432, 4.354, 22.783], [5.683, 4.321, 24.738], [7.434, 4.355, 22.784], [2.012, 5.697, 20.5], [0.434, 1.831, 22.974], [9.186, 9.566, 24.718], [2.182, 6.762, 24.783], [3.815, 2.779, 19.367], [3.934, 7.076, 22.968], [0.432, 7.076, 22.966], [9.184, 8.192, 23.25], [0.472, 3.341, 19.12], [0.911, 8.5, 18.901], [2.185, 2.945, 23.27], [9.184, 1.505, 24.792], [7.433, 7.076, 22.967], [7.435, 1.831, 22.975], [9.403, -0.02, 15.393], [2.37, 5.168, 14.239], [1.933, 1.915, 19.52], [5.686, 1.505, 24.792], [2.184, 9.568, 24.718], [2.36, 0.32, 20.601], [9.201, 5.704, 20.531], [3.929, 9.601, 22.765], [8.178, 5.064, 16.349], [7.661, 0.882, 19.488], [5.11, 5.113, 14.995], [4.077, 5.846, 13.609], [2.137, 3.217, 21.172], [0.587, 5.938, 17.987], [6.763, 9.249, 15.929], [3.618, 1.518, 16.437], [5.731, 3.55, 17.662], [9.772, 1.74, 15.355], [9.182, 2.104, 17.178], [3.972, 5.582, 18.956], [2.792, 6.222, 16.811], [5.046, 1.001, 17.527], [3.992, 4.155, 9.898], [5.919, 5.724, 20.556], [1.333, 5.044, 16.493], [1.345, 8.936, 14.657]]}, "run_times": ["melt and quench of 2 cells with the learned potential PET-MAD, 64 runs (162 atoms): 2,031 to 5,428 s each on 4 vCPUs (AMD EPYC, Intel Xeon).", "r²SCAN relaxation, 127 runs (162 atoms): 138 to 1,164 s each on 16 vCPUs (AMD EPYC, Intel Xeon).", "HSE06 single point, 4 runs (162 atoms): 661 to 1,314 s each on 16 vCPUs (AMD EPYC, Intel Xeon)."]}